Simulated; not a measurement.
{"material": "amorphous Ta₅₄Ti₂₈Si₁₈ oxide", "family": "optical oxide films and glasses", "design": {"base": "Ta", "second": "Ti", "second_percent": 28, "third": "Si", "third_percent": 18, "fourth": null, "fourth_percent": 0}, "nominal_atomic_percent": {"O": 69.42, "Si": 5.5, "Ta": 16.51, "Ti": 8.56}, "method": "One cell of this glass, which learned potentials quenched from the melt and DFT then relaxed. One cell's values scatter about the glass's. Springs kept the hot anions from pairing. So fast a quench leaves more disorder than a real glass has, and the composition may really crystallise or unmix. VASP then calculated the cells in r²SCAN+rVV10 at one k-point, without spin. A cell counts as relaxed if no force is over 0.15 eV/Å. A learned potential proposes how the ions follow a strain or a field, and directions in which it slides are pinned. That can leave one cell's modulus a fifth too high. The moduli are Voigt's averages, an upper bound. Neighbours are counted within 1.32 times the cation's usual distance to its three nearest anions, and their means are over the cations. The mean bond length averages each kind of bond's median. The formation energy is from the elements' crystals and molecules, whose runs had their own cutoff and k-meshes, with no correction. The electrons' responses are plain r²SCAN's. The spectrum is of independent electrons on a finer mesh, with the empty bands raised by HSE06's shift. Tauc's line is fitted where α is 30,000 to 200,000 per cm, and no gap is given where it ends well below the cells' lowest transitions. The index is at 633 nm, from ε∞ in a finite field, with that spectrum's dispersion.", "check_against_measurements": {"summary": "Against measurements on dense films and bulk glasses of oxides and oxynitrides, this method's mean error, and its root-mean-square error in a change, were: density 1% low and 5% (45 cases); Young's modulus 18% low and 21% (29 cases); index 1% high and 3% (34 cases); dielectric constant κ 3% low and 37% (76 cases); Tauc gap 13% low and 23% (31 cases, and 1 with no value). Over amorphous materials of all sorts, they were 1% high and 2% for 50 bond lengths, and 1% high and 13% for 53 coordination numbers. No formation energy or thermal conductivity was compared.", "properties": {"density": {"bar": "met", "least_change_taken_as_resolved": "12%"}, "Young's modulus": {"bar": "missed, with an error in a change of 21% (23% among films), against a bar of 11% and 64% for predicting no change", "least_change_taken_as_resolved": "26%"}, "refractive index": {"bar": "missed, with an error in a change of 4.1% among films, against a bar of 3.5% and 19% for predicting no change", "least_change_taken_as_resolved": "7%"}, "dielectric constant κ": {"bar": "missed, with an error in a change of 37% (45% among films), against a bar of 15% and 90% for predicting no change", "least_change_taken_as_resolved": "57%"}, "Tauc gap": {"bar": "missed, with an error in a change of 23%, against a bar of 9% and 39% for predicting no change", "least_change_taken_as_resolved": "26%"}, "mean bond length": {"bar": "missed, with an error in a change of 2.7% among films, against a bar of 2% and 22% for predicting no change", "least_change_taken_as_resolved": "4%"}, "mean coordination number": {"bar": "missed, with an error in a change of 13% (15% among films), against a bar of 10% and 69% for predicting no change", "least_change_taken_as_resolved": "17%"}}}, "atoms_in_the_cell": {"O": 71, "Si": 5, "Ta": 18, "Ti": 8}, "density_g_per_cm3": 5.76, "youngs_modulus_gpa": 68.711, "mean_coordination": 5.065, "mean_bond_length_angstrom": 1.879, "formation_energy_ev_per_atom": -3.049, "bulk_modulus_gpa": 52.194, "shear_modulus_gpa": 26.828, "failures": [], "structure_from_the_learned_potential": {"cubic_cell_side_angstrom": 11.239, "positions_angstrom": {"O": [[0.223, 1.928, 6.683], [7.48, 2.401, 1.822], [3.785, 9.58, 3.839], [0.231, 0.516, 1.8], [0.002, 5.202, 2.207], [3.153, 11.164, 5.689], [1.472, 9.334, 3.002], [8.729, 9.477, 11.051], [0.347, 0.959, 9.637], [5.111, 4.479, 7.395], [3.487, 8.04, 1.141], [0.944, 9.28, 8.356], [0.945, 3.017, 3.29], [5.634, 1.101, 6.463], [5.629, 9.817, 10.541], [3.107, 8.998, 9.96], [5.429, 8.026, 8.674], [7.042, 11.14, 1.381], [9.588, 7.229, 1.129], [8.945, 4.285, 2.742], [5.203, 1.516, 0.71], [1.805, 7.526, 6.457], [9.475, 0.479, 7.439], [4.098, 4.737, 2.183], [2.329, 5.328, 0.316], [1.934, 4.772, 6.775], [7.118, 3.597, 5.612], [4.659, 7.102, 3.487], [2.499, 2.844, 9.541], [2.824, 0.327, 10.78], [7.439, 0.334, 9.444], [2.127, 0.418, 8.176], [0.315, 9.945, 11.004], [1.057, 7.55, 0.722], [4.381, 6.489, 10.47], [10.422, 7.735, 3.736], [7.009, 7.088, 11.035], [9.418, 0.848, 0.014], [9.927, 2.412, 4.518], [9.604, 6.194, 9.903], [1.772, 6.802, 3.567], [4.703, 1.466, 8.966], [6.814, 4.768, 9.381], [4.572, 3.944, 10.972], [0.259, 2.819, 0.638], [9.058, 4.589, 7.563], [5.905, 1.275, 3.418], [9.585, 9.903, 2.339], [8.183, 7.789, 5.275], [2.8, 2.748, 0.982], [7.978, 1.093, 5.539], [5.608, 8.045, 5.942], [8.944, 3.651, 0.08], [2.974, 2.362, 6.973], [0.546, 0.15, 4.805], [10.962, 3.27, 9.061], [10.814, 7.134, 7.463], [11.168, 5.193, 4.97], [7.22, 8.774, 3.2], [7.35, 6.313, 7.265], [1.679, 6.925, 9.154], [6.506, 5.624, 4.124], [4.37, 10.234, 8.141], [7.118, 9.975, 7.23], [3.433, 5.528, 5.058], [2.676, 0.875, 2.883], [8.318, 8.03, 8.755], [6.835, 4.829, 1.139], [7.379, 2.464, 8.002], [9.513, 10.332, 5.113], [4.675, 3.428, 4.8]], "Si": [[8.07, 3.836, 1.456], [3.381, 4.246, 0.833], [1.037, 7.736, 7.889], [4.649, 9.248, 9.404], [6.332, 1.27, 1.852]], "Ta": [[10.211, 0.907, 5.638], [7.171, 4.208, 7.394], [2.595, 7.1, 10.848], [1.531, 10.521, 9.732], [1.162, 2.211, 8.328], [3.053, 8.126, 2.922], [9.045, 9.012, 3.94], [9.216, 6.407, 8.118], [7.618, 0.54, 7.555], [10.262, 2.467, 10.646], [11.153, 7.011, 2.11], [2.197, 10.792, 4.039], [3.917, 0.564, 7.244], [3.907, 1.876, 10.553], [10.614, 3.998, 3.676], [5.978, 5.484, 10.791], [3.683, 4.019, 6.361], [6.472, 7.514, 4.405]], "Ti": [[8.672, 7.626, 10.762], [7.254, 10.571, 10.919], [1.382, 1.898, 1.949], [4.779, 5.129, 3.786], [1.599, 6.042, 5.429], [6.738, 8.166, 7.456], [6.456, 1.967, 5.022], [10.28, 10.711, 0.896]]}}, "structure_relaxed_by_dft": {"cubic_cell_side_angstrom": 11.233, "positions_angstrom": {"O": [[0.196, 1.938, 6.695], [7.474, 2.407, 1.851], [3.763, 9.561, 3.757], [0.247, 0.514, 1.85], [0.034, 5.237, 2.227], [3.145, 11.098, 5.671], [1.422, 9.304, 2.982], [8.731, 9.469, 11.031], [0.358, 1.004, 9.616], [5.118, 4.485, 7.378], [3.581, 8.008, 1.098], [0.945, 9.304, 8.326], [0.991, 3.043, 3.305], [5.626, 1.093, 6.458], [5.594, 9.824, 10.537], [3.081, 8.993, 9.953], [5.427, 8.007, 8.686], [7.095, 11.12, 1.397], [9.614, 7.234, 1.13], [8.962, 4.3, 2.727], [5.234, 1.483, 0.705], [1.838, 7.521, 6.464], [9.454, 0.454, 7.448], [4.087, 4.768, 2.139], [2.3, 5.296, 0.264], [1.943, 4.754, 6.795], [7.111, 3.6, 5.596], [4.593, 7.09, 3.51], [2.542, 2.838, 9.54], [2.82, 0.331, 10.774], [7.452, 0.338, 9.475], [2.124, 0.442, 8.161], [0.328, 9.956, 10.996], [1.14, 7.569, 0.818], [4.368, 6.459, 10.439], [10.357, 7.674, 3.813], [7.016, 7.095, 11.046], [9.468, 0.861, 0.049], [9.937, 2.395, 4.477], [9.604, 6.194, 9.88], [1.753, 6.795, 3.594], [4.721, 1.413, 8.946], [6.837, 4.761, 9.38], [4.588, 3.923, 10.95], [0.259, 2.827, 0.673], [9.06, 4.6, 7.525], [5.901, 1.241, 3.422], [9.633, 9.817, 2.337], [8.091, 7.825, 5.316], [2.819, 2.732, 0.983], [7.978, 1.122, 5.563], [5.534, 8.066, 5.957], [8.943, 3.644, 0.083], [2.986, 2.34, 6.939], [0.539, 0.141, 4.823], [11.015, 3.336, 9.071], [10.809, 7.16, 7.436], [11.167, 5.171, 5.001], [7.188, 8.778, 3.188], [7.314, 6.297, 7.263], [1.647, 6.938, 9.155], [6.474, 5.656, 4.112], [4.342, 10.197, 8.122], [7.071, 9.982, 7.253], [3.406, 5.492, 5.033], [2.688, 0.878, 2.896], [8.301, 8.029, 8.737], [6.826, 4.825, 1.149], [7.367, 2.469, 8.009], [9.475, 10.343, 5.096], [4.666, 3.418, 4.769]], "Si": [[8.072, 3.834, 1.456], [3.373, 4.236, 0.796], [1.038, 7.754, 7.876], [4.627, 9.229, 9.399], [6.355, 1.248, 1.859]], "Ta": [[10.187, 0.912, 5.642], [7.171, 4.22, 7.38], [2.598, 7.084, 10.834], [1.535, 10.539, 9.706], [1.19, 2.27, 8.306], [3.012, 8.111, 2.85], [9.009, 8.997, 3.95], [9.208, 6.425, 8.093], [7.597, 0.553, 7.582], [10.284, 2.481, 10.632], [11.159, 7.049, 2.173], [2.17, 10.771, 4.023], [3.904, 0.539, 7.224], [3.942, 1.86, 10.539], [10.625, 4.001, 3.668], [5.984, 5.48, 10.783], [3.687, 4.011, 6.35], [6.387, 7.551, 4.397]], "Ti": [[8.686, 7.615, 10.768], [7.237, 10.531, 10.921], [1.401, 1.908, 1.97], [4.764, 5.119, 3.762], [1.591, 6.037, 5.436], [6.712, 8.169, 7.433], [6.445, 1.965, 5.019], [10.303, 10.708, 0.915]]}}, "run_times": ["melt and quench on the learned potential PET-MAD-S 1.6 (with VASP's single points, to correct its pressure), 6 runs (98 to 102 atoms): 3,750 to 6,588 s each on 4 vCPUs (AMD EPYC, Intel Xeon).", "r²SCAN+rVV10 relaxation in VASP, 6 runs (98 to 102 atoms): 1,284 to 3,074 s each on 16 vCPUs (AMD EPYC, Intel Xeon).", "r²SCAN response to a field in VASP, 4 runs (98 atoms): 1,445 to 2,441 s each on 16 vCPUs (AMD EPYC, Intel Xeon).", "r²SCAN response to a field in VASP (again, by damped steps, as the Born charges had missed their sum rule), 2 runs (98 atoms): 3,742 to 5,773 s each on 16 vCPUs (AMD EPYC).", "r²SCAN+rVV10 force constants in VASP, 4 runs (98 atoms): 704 to 1,171 s each on 16 vCPUs (AMD EPYC, Intel Xeon).", "r²SCAN+rVV10 elastic constants in VASP, 6 runs (98 to 102 atoms): 1,090 to 1,969 s each on 16 vCPUs (AMD EPYC, Intel Xeon).", "HSE06 levels in VASP, 4 runs (98 atoms): 207 to 332 s each on 16 vCPUs (AMD EPYC, Intel Xeon).", "r²SCAN optical spectrum in VASP, 4 runs (98 atoms): 538 to 863 s each on 16 vCPUs (AMD EPYC)."]}